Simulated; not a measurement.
{"material": "amorphous Sb₃₁Ge₇Se₆₂", "nominal_atomic_percent": {"Ge": 7.0, "Sb": 31.0, "Se": 62.0}, "how_its_cells_were_made": "A learned potential (a NEP) cooled 6 melts of about 100 atoms (starting temperature 1200 K) at 0.7 K/ps, under 0.3 GPa, and another, PET-MAD, annealed them. VASP, in r²SCAN+rVV10 without spin, then relaxed each glass's atoms and volume at 0 K. The melts were cooled under a load, which was chosen to bring six trial glasses near their measured densities. So fast a quench leaves more disorder than a real glass has, and the composition may really crystallise or unmix.", "cell": "Number 2 of 6. One cell's values scatter about the glass's.", "atoms_in_the_cell": {"Ge": 7, "Sb": 32, "Se": 64}, "structure": {"method": "A learned potential's quench, last relaxed in r²SCAN+rVV10 by our DFT code.", "cubic_cell_side_angstrom": 14.717, "positions_angstrom": {"Ge": [[6.05, 6.41, 4.2], [0.09, 13.67, 7.19], [4.52, 6.94, 7.68], [4.94, 13.85, 10.27], [4.85, 14.19, 3.06], [3.3, 6.54, 11.2], [1.48, 3.78, 12.76]], "Sb": [[1.21, 12.41, 0.64], [12.9, 4.98, 7.05], [8.34, 10.09, 0.3], [12.36, 3.68, 1.62], [13.71, 11.72, 4.33], [1.57, 4.93, 4.86], [13.04, 10.62, 8.58], [14.64, 0.96, 0.94], [7.51, 4.86, 1.47], [5.79, 2.34, 4.28], [10.2, 7.26, 13.48], [1.94, 6.09, 1.41], [0.93, 0.43, 12.18], [2.35, 1.06, 8.4], [8.36, 13.29, 2.42], [8.11, 10.73, 7.44], [12.08, 10.98, 0.76], [4.35, 10.44, 8.3], [7.1, 12.52, 12.53], [11.76, 7.23, 9.87], [10.12, 10.28, 4.5], [13.17, 7.46, 2.75], [6.28, 2.35, 11.02], [9.26, 3.4, 8.63], [6.78, 7.63, 12.33], [11.64, 12.38, 12.03], [9.93, 3.49, 5.25], [1.42, 9.03, 13.26], [3.06, 8.68, 4.18], [8.45, 1.7, 0.11], [13.96, 1.47, 4.59], [10.09, 0.14, 9.79]], "Se": [[11.8, 1.52, 3.02], [12.57, 9.68, 5.48], [12.69, 4.83, 9.62], [2.73, 8.33, 6.84], [5.83, 0.79, 8.87], [0.63, 11.39, 7.6], [3.1, 8.88, 11.19], [14.52, 0.58, 8.91], [5.02, 5.67, 12.56], [2.37, 11.44, 13.25], [2.67, 13.56, 9.8], [0.31, 3.48, 3.1], [5.14, 14.28, 12.59], [5.63, 8.72, 4.18], [13.71, 13.58, 14.31], [5.74, 11.41, 6.42], [11.97, 2.57, 6.7], [8.56, 1.2, 11.67], [11.94, 0.24, 11.56], [8.86, 8.64, 6.17], [8.74, 6.0, 11.72], [12.76, 13.66, 6.0], [5.99, 10.78, 14.01], [3.7, 1.53, 2.93], [14.22, 6.4, 0.56], [7.62, 10.88, 2.84], [6.19, 14.52, 4.97], [11.5, 5.49, 3.27], [2.62, 11.27, 4.41], [2.71, 2.26, 11.38], [5.55, 5.36, 6.29], [9.69, 5.43, 7.06], [8.32, 1.95, 6.62], [3.95, 12.02, 2.57], [2.66, 3.95, 0.08], [13.96, 8.21, 8.86], [9.47, 9.62, 12.59], [11.66, 12.5, 2.87], [7.98, 2.44, 2.76], [3.37, 5.44, 9.08], [14.15, 2.57, 12.81], [6.15, 11.82, 10.06], [9.45, 12.39, 5.96], [0.12, 7.09, 4.77], [3.09, 8.17, 0.36], [0.55, 14.36, 3.07], [0.67, 3.99, 7.06], [13.77, 11.37, 11.01], [1.99, 14.54, 6.07], [5.01, 5.04, 2.56], [9.38, 12.62, 0.09], [6.99, 4.29, 9.42], [9.92, 12.27, 10.06], [14.45, 10.14, 1.51], [10.09, 3.79, 0.13], [8.33, 6.25, 3.7], [12.52, 7.3, 12.33], [2.24, 0.34, 14.53], [10.65, 8.94, 1.56], [6.49, 3.05, 14.1], [6.21, 14.08, 1.12], [1.08, 5.89, 11.82], [5.96, 8.41, 8.84], [7.2, 7.59, 0.23]]}}, "density": {"method": "The volume that VASP's r²SCAN+rVV10 gave after the learned potential's quench.", "known_error": "It was about 4% under the measured density in 32 chalcogenide glasses and films.", "g_per_cm3": 4.93}, "thermal_conductivity": {"method": "Calculated by the harmonic theory of Allen and Feldman, in r²SCAN+rVV10 without spin, by our plane-wave PAW DFT code. That relaxed the cell's atoms again at its volume, to 0.003 eV/Å, and found its force constants by perturbation theory, at 300 eV and Γ. They were interpolated to 4×4×4 wavevectors. The long-ranged forces of the Born charges are left out in this cell, where the filled and empty levels at that k-point, which may be a defect's, lie within 0.5 eV, and the levels there are smeared by 0.05 eV. A mode's diffusivity sums its couplings to the others by the heat flux, and we gave that sum's delta function a Gaussian's standard deviation of 0.33 meV, which is four spacings of the lower half of the modes. The modes have Bose–Einstein statistics, and the structure is frozen at every temperature. Anharmonicity, the long free paths of sound waves, any electrons' heat and a film's interfaces are left out.", "known_error": "It usually reads low, and it failed its check on changes. For about 35 chalcogenide glasses and films at room temperature, it gave a median of about 0.75 of the measured value, and 0.6 to 1.15 for eight in ten. Most bulk selenides read about 0.7, as did Ge₂Sb₂Te₅, the best-measured film, while one laboratory's films and two Te-rich glasses mostly read high. It followed the changes among bulk Ge–Ga–Se glasses, but among like tellurides it did worse than assuming none. Other temperatures are unchecked, and many such glasses soften or crystallise below 600 K.", "at_300_k_w_per_m_k": 0.153, "along_x_y_and_z_at_300_k_w_per_m_k": [0.141, 0.162, 0.156], "by_temperature_w_per_m_k": {"100 K": 0.138, "150 K": 0.147, "200 K": 0.15, "250 K": 0.152, "300 K": 0.153, "400 K": 0.154, "500 K": 0.155, "600 K": 0.155}}, "run_times": ["r²SCAN+rVV10 relaxation, perturbation theory and Allen–Feldman sums in our DFT code (103 atoms): 2,906 s on 16 vCPUs (AMD EPYC)."]}